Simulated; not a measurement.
{"material": "amorphous Ta₃₈Si₃₀Zr₂₂Y₁₀ oxide", "nominal_atomic_percent": {"O": 68.15, "Si": 9.55, "Ta": 12.1, "Y": 3.18, "Zr": 7.01}, "how_its_cells_were_made": "The learned potential PET-MAD-S 1.6 cooled 6 melts of about 100 atoms (starting temperature 4200 to 4400 K) at 92 to 98 K/ps, with its pressure corrected to DFT's, to 45% of their starting temperature, and then to 300 K in a few ps. VASP, in r²SCAN+rVV10 without spin, then relaxed each glass's atoms and volume at 0 K. Springs kept the hot anions from pairing. So fast a quench leaves more disorder than a real glass has, and the composition may really crystallise or unmix.", "cell": "Number 5 of 6. One cell's values scatter about the glass's.", "atoms_in_the_cell": {"O": 66, "Si": 10, "Ta": 11, "Y": 3, "Zr": 7}, "structure": {"method": "A learned potential's quench, last relaxed in r²SCAN+rVV10 by our DFT code.", "cubic_cell_side_angstrom": 11.077, "positions_angstrom": {"O": [[8.8, 4.23, 1.47], [8.6, 0.51, 7.39], [0.11, 9.83, 3.13], [0.76, 6.49, 10.71], [2.05, 5.48, 4.78], [7.85, 10.18, 1.71], [0.63, 10.19, 9.21], [1.53, 7.54, 2.88], [9.93, 3.96, 7.83], [6.6, 7.76, 10.47], [1.76, 1.92, 8.63], [10.48, 7.84, 1.28], [8.03, 3.2, 10.03], [2.65, 10.67, 1.94], [10.94, 10.7, 0.63], [8.93, 6.24, 10.65], [10.97, 1.54, 6.39], [4.63, 10.12, 5.6], [8.75, 8.5, 3.65], [7.88, 4.51, 4.28], [4.81, 9.48, 9.63], [4.58, 0.04, 7.92], [0.03, 7.59, 5.1], [10.2, 1.3, 9.57], [10.88, 4.05, 5.05], [2.98, 0.14, 10.11], [3.76, 8.71, 3.54], [5.76, 3.63, 1.33], [10.79, 4.03, 10.74], [3.17, 6.6, 1.41], [3.69, 2.1, 2.12], [4.1, 6.99, 9.95], [8.86, 6.2, 6.16], [10.35, 9.32, 6.8], [6.28, 1.03, 6.09], [7.58, 3.03, 7.15], [0.93, 4.87, 2.05], [7.49, 2.17, 2.86], [1.19, 1.73, 1.09], [1.7, 10.81, 6.73], [8.12, 10.97, 4.18], [9.05, 9.17, 10.22], [4.87, 0.05, 3.27], [4.98, 0.42, 0.69], [9.97, 1.31, 2.87], [4.73, 4.0, 7.35], [1.96, 3.39, 6.37], [6.76, 5.96, 2.53], [4.61, 2.31, 9.31], [3.36, 4.1, 0.33], [0.6, 5.69, 6.94], [3.8, 4.49, 2.91], [6.51, 6.86, 5.67], [1.98, 8.79, 0.13], [6.87, 0.47, 9.86], [6.35, 9.04, 3.75], [1.48, 1.07, 4.01], [1.7, 8.0, 7.76], [3.65, 1.58, 6.16], [7.79, 8.17, 7.72], [4.64, 8.63, 0.98], [2.56, 4.64, 8.88], [10.22, 7.47, 8.77], [8.65, 2.07, 5.2], [7.26, 5.85, 8.28], [9.72, 6.27, 3.06]], "Si": [[4.16, 3.56, 1.62], [1.09, 4.68, 5.81], [7.48, 6.78, 6.95], [4.81, 0.45, 6.39], [7.75, 9.73, 3.22], [4.89, 9.71, 4.05], [5.05, 8.17, 10.54], [8.58, 1.36, 3.71], [7.74, 1.53, 6.53], [4.02, 0.54, 1.98]], "Ta": [[2.92, 8.57, 1.76], [1.66, 1.36, 5.83], [0.08, 7.55, 7.09], [2.29, 5.64, 2.92], [3.23, 3.18, 8.03], [5.04, 0.45, 9.86], [7.29, 4.08, 2.42], [8.24, 7.57, 9.54], [0.54, 0.48, 2.34], [9.77, 3.19, 9.5], [10.71, 7.98, 3.33]], "Y": [[8.65, 0.03, 11.07], [2.79, 9.73, 8.45], [6.35, 3.88, 8.75]], "Zr": [[2.62, 5.77, 10.56], [10.27, 5.65, 0.99], [9.15, 4.12, 5.97], [10.56, 11.03, 7.6], [7.75, 6.63, 4.06], [0.06, 8.49, 10.56], [1.19, 0.89, 10.34]]}}, "density": {"method": "The volume that VASP's r²SCAN+rVV10 gave after the learned potential's quench.", "known_error": "It was 4% from the measured density (root mean square) in 45 oxide glasses and dense films.", "g_per_cm3": 5.17}, "thermal_conductivity": {"method": "Calculated by the harmonic theory of Allen and Feldman, in r²SCAN+rVV10 without spin, by our plane-wave PAW DFT code. That relaxed the cell's atoms again at its volume, to 0.003 eV/Å, and found its force constants by perturbation theory, at 500 eV and Γ. They were interpolated to 4×4×4 wavevectors, with the long-ranged forces of the Born charges. A mode's diffusivity sums its couplings to the others by the heat flux, and we gave that sum's delta function a Gaussian's standard deviation of 1.2 meV, which is four spacings of the lower half of the modes. The modes have Bose–Einstein statistics, and the structure is frozen at every temperature. Anharmonicity, the long free paths of sound waves, any electrons' heat and a film's interfaces are left out.", "known_error": "It usually reads low, and it failed its check on films. For about 55 bulk oxide glasses at room temperature, it gave a median 0.8 of the measured value, and 0.65 to 1.1 for eight in ten. About a quarter of those were measured as diffusivities, which we multiplied by our own heat capacities. For 19 oxide and nitride films the median was 0.8 too, but that range was 0.5 to 1.6, and it predicted the changes between one laboratory's films no better than assuming none. In–Zn and In–Ga–Zn oxides read 0.45 to 0.75, and no oxide of Hf or Zr could be checked. Other temperatures are nearly unchecked, and the cold values can be much lower still, as Si₃N₄'s was at 100 K.", "at_300_k_w_per_m_k": 0.652, "along_x_y_and_z_at_300_k_w_per_m_k": [0.676, 0.624, 0.656], "by_temperature_w_per_m_k": {"100 K": 0.345, "150 K": 0.462, "200 K": 0.545, "250 K": 0.606, "300 K": 0.652, "400 K": 0.713, "500 K": 0.75, "600 K": 0.774}}, "dielectric_response": {"method": "Perturbation theory in r²SCAN+rVV10 by our DFT code, on a shifted 2×2×2 mesh, with the ions' part from the harmonic modes at Γ. One soft mode can dominate that part in a cell.", "known_error": "These weren't themselves checked against measurements. In 356 oxide cells both constants were a median 2% above those of a method in VASP, whose static constant erred by about 25% against measured oxides. That one was 1.6 to 1.8 times too high for five of nine films with much La or Zr, and only 0.4 to 0.6 of the four highest measured constants, those of Nb₂O₅, SrTa₂O₆, LaLuO₃ and a bismuth borate.", "electronic_dielectric_constant": 3.47, "static_dielectric_constant": 12.3, "mean_born_charges_e": {"O": -2.16, "Si": 3.66, "Ta": 5.51, "Y": 3.91, "Zr": 4.84}}, "run_times": ["r²SCAN+rVV10 relaxation, perturbation theory with a field and Allen–Feldman sums in our DFT code (97 atoms): 573 s on 16 vCPUs (AMD EPYC)."]}